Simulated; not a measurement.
{"formula": "Mg3BiN", "space_group": "Pm-3m", "property": "lattice thermal conductivity", "of": {"temperature_K": 300}, "method": {"name": "the phonons' Boltzmann equation with three-phonon, four-phonon and isotope scattering, and wave-like tunnelling between branches, on forces from r²SCAN", "program": "The DFT code, phono3py 4.13 and FourPhonon 1.3, with our own scripts for the force constants", "known_error": "In our test of r²SCAN near 300 K on 44 crystals that are bonded in three dimensions, it lay typically 13% above single crystals' measured values and 50% above polycrystals', and one in ten was off by a factor of 2."}, "notes": ["The crystal is taken as perfectly ordered, and any mixing of its elements on one kind of site, as in a solid solution, would usually lower the conductivity, and greatly if their masses differ widely.", "The conductivity is a mean over directions, for the perfect lattice as it is at 0 K, whether or not that survives to this temperature.", "The force constants were fitted to the forces in 74 randomly displaced supercells, with Born charges found by perturbation theory with r²SCAN.", "The strongest bonds set the cubic forces' share, which says little of a loosely held atom.", "The carriers' medians are weighted by the heat that each mode carries, and that of the free path needn't be the product of the other two. These medians follow whichever modes still carry the heat, so more scattering can raise them.", "Branches are counted from the lowest at each wavevector.", "The phonons' mesh has 2,197 wavevectors, and a listed mode's share of the heat is that of all its equivalent wavevectors together. The modes nearest Γ also stand for the longer waves that the mesh misses, so their shares, and those of the lowest frequencies, depend on the mesh.", "Tunnelling between branches is in the conductivity, and is left out of the shares of the heat and of the medians.", "The grains' walls are taken to scatter every phonon.", "Wavevectors q are in the reciprocal axes of the conventional cell.", "The vibrations are calculated without spin–orbit coupling, which can shift them with such heavy atoms.", "The remaining notes are on the crystal's structure and ground state.", "Without spin–orbit coupling, the gap in r²SCAN of a compound of Pb, Bi or Po can be far wider than the real one, as it is in PbTe and Bi₂Te₃.", "With spin–orbit coupling a gap in r²SCAN is usually too narrow, so it needn't be nearer the real one than the gap without."], "values": {"conductivity_W_per_m_K": 6.6, "isotopically_pure_conductivity_W_per_m_K": 6.8, "conductivity_in_100_nm_grains_W_per_m_K": 4.5, "frequency_below_which_heat_is_carried_in_100_nm_grains_cm-1": {"50%": 92, "90%": 312}, "percent_of_heat_by_the_lowest_three_branches_in_100_nm_grains": 51, "lattice_thermal_diffusivity_mm2_per_s": 3.1, "isochoric_heat_capacity_MJ_per_m3_K": 2.14, "heat_carriers": {"median_free_path_nm": 31, "median_speed_km_per_s": 2.8, "median_lifetime_ps": 13, "percent_of_heat_capacity_that_carries_half_the_heat": 1.3}, "frequency_below_which_heat_is_carried_cm-1": {"50%": 62, "90%": 283}, "percent_of_heat_by_frequency_cm-1": {"0 to 50": 40, "50 to 100": 27, "100 to 150": 2, "150 to 200": 10, "200 to 250": 7, "250 to 300": 7, "300 to 350": 3, "over 350": 5}, "percent_of_heat_by_branch": {"1": 19, "2": 23, "3": 24, "4": 2, "5": 3, "6": 5, "7 to 15": 23}, "modes_that_carry_the_most_heat": [{"branch": 3, "at": "q = (1/13, 1/13, 0)", "equivalent_wavevectors": 12, "frequency_cm-1": 43, "speed_km_per_s": 4.7, "lifetime_ps": 41, "percent_of_heat": 6.1}, {"branch": 3, "at": "q = (1/13, 0, 0)", "equivalent_wavevectors": 6, "frequency_cm-1": 29, "speed_km_per_s": 4.7, "lifetime_ps": 64, "percent_of_heat": 5.5}, {"branch": 2, "at": "q = (1/13, 1/13, 0)", "equivalent_wavevectors": 12, "frequency_cm-1": 28, "speed_km_per_s": 3.2, "lifetime_ps": 76, "percent_of_heat": 5.1}, {"branch": 2, "at": "q = (1/13, 0, 0)", "equivalent_wavevectors": 6, "frequency_cm-1": 20, "speed_km_per_s": 3.4, "lifetime_ps": 96, "percent_of_heat": 4.2}, {"branch": 1, "at": "q = (1/13, 0, 0)", "equivalent_wavevectors": 6, "frequency_cm-1": 20, "speed_km_per_s": 3.4, "lifetime_ps": 96, "percent_of_heat": 4.2}, {"branch": 3, "at": "q = (2/13, 1/13, 0)", "equivalent_wavevectors": 24, "frequency_cm-1": 62, "speed_km_per_s": 3.8, "lifetime_ps": 16, "percent_of_heat": 2.5}, {"branch": 3, "at": "q = (1/13, 1/13, 1/13)", "equivalent_wavevectors": 8, "frequency_cm-1": 52, "speed_km_per_s": 4.3, "lifetime_ps": 32, "percent_of_heat": 2.4}, {"branch": 2, "at": "q = (2/13, 1/13, 0)", "equivalent_wavevectors": 24, "frequency_cm-1": 42, "speed_km_per_s": 2.7, "lifetime_ps": 29, "percent_of_heat": 2.3}], "heat_capacity_weighted_anharmonic_linewidth_percent_of_frequency": 1.9, "cubic_forces_at_classical_thermal_displacements_percent_of_harmonic": 15, "four_phonon_percent_of_heat_carrying_phonons_scattering": 6, "tunnelling_percent_of_conductivity": 5}, "structure": {"cell": {"a": 4.396}, "sites": [["Mg", "3c", 0, 0.5, 0.5], ["Bi", "1a", 0, 0, 0], ["N", "1b", 0.5, 0.5, 0.5]], "relaxed_in": "r²SCAN", "starting_structure": "a calculated one from the Open Quantum Materials Database"}, "ground_state": {"method": "r²SCAN", "program": "dft", "energy_above_hull_meV_per_atom": 0, "magnetic_order": "none"}, "notes_on_the_results": {"notes": ["The conductivity would be 7% higher without four-phonon scattering, and 1% lower in the relaxation-time approximation.", "Our own correction for the longest sound waves, which phono3py's mesh samples poorly, gives 11% of the conductivity.", "Tunnelling isn't calculated again for the mean values without four-phonon scattering, with one isotope of each element and in grains, but is held at 0.31 W/(m K).", "By the fitted force constants, the lowest optical mode at Γ is 142 cm⁻¹, with 64% of its kinetic energy on Mg and 29% on Bi; and the lowest mode of the waves that double the cell, at M, is 74 cm⁻¹, with 100% of its kinetic energy on Bi.", "A separate calculation of its harmonic spectrum, by frozen waves, found no imaginary mode at its own wavevectors."]}, "run_times": {"this_property": ["Drawing of randomly displaced supercells: 1 s on 4 vCPUs (AMD EPYC).", "r²SCAN single point, 74 runs: from 11 s (20 atoms, 16 k-points) to 32 s (30 atoms, 18 k-points) on 4 vCPUs (AMD EPYC), summing to 25 min.", "r²SCAN single point, 4 runs (30 atoms): from 9 s (3×3×3 k-mesh) to 21 s (36 k-points) on 16 vCPUs (AMD EPYC), summing to 57 s.", "r²SCAN DFPT permittivity and Born charges with their ground state (5 atoms, 256 k-points, 864-point k-mesh for the density and further k-points of its own for the field's response): 76 s on 4 vCPUs (AMD EPYC).", "phono3py and FourPhonon, phonon Boltzmann transport with three-phonon scattering and randomly sampled four-phonon processes, after a fit of force constants to given forces (5 atoms, 2,197 three-phonon q-points): 78 s on 16 vCPUs (Intel Xeon).", "Together these used 2.4 vCPU-hours."]}}